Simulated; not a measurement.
{"formula": "TaFeOsAl", "space_group": "F-43m", "property": "Mössbauer parameters", "of": {"nucleus": "57Fe"}, "method": {"name": "r²SCAN", "program": "dft", "known_error": "In our tests its isomer shifts missed 37 measured ones by 0.07 mm/s on average, and its splittings were typically a quarter off, but far more in FeSi, FeP and FeSe and where d orbitals are nearly degenerate."}, "notes": ["The parameters are for atoms at rest. Velocities are for the γ ray of 14.41 keV.", "The isomer shift is against α-iron, at room temperature, from the density at the nucleus by a straight line that is fitted to the measured shifts of 37 sites.", "The values leave out spin–orbit coupling.", "The remaining notes are on the crystal's structure and ground state.", "r²SCAN puts the magnetic metals Cr, Fe and Co too low in energy beside many of their compounds, so one that has been made can seem unstable, most of all where that element is among its competing phases.", "In an intermetallic compound, boride, carbide or silicide of a transition metal, the gap in r²SCAN can be too wide as well as too narrow."], "structure": {"cell": {"a": 6.056}, "sites": [["Ta", "4a", 0, 0, 0], ["Fe", "4c", 0.25, 0.25, 0.25], ["Os", "4d", 0.75, 0.75, 0.75], ["Al", "4b", 0.5, 0.5, 0.5]], "relaxed_in": "r²SCAN", "starting_structure": "a calculated one from the Open Quantum Materials Database"}, "values": {"sites": {"Fe": {"isomer_shift_mm_per_s": 0.25, "quadrupole_splitting_mm_per_s": 0}}}, "ground_state": {"method": "r²SCAN", "program": "dft", "energy_above_hull_meV_per_atom": 7, "magnetic_order": "none"}, "notes_on_the_results": {"notes": ["By Löwdin's projections, Fe's d orbitals hold 7.01 electrons. These counts move charge from anions to cations, so they compare only between sites with like neighbours, and to about 0.03 electron."]}, "run_times": {"this_property": ["r²SCAN single point with electric field gradients (4 atoms, 9×9×9 k-mesh): 3 s on 4 vCPUs (AMD EPYC).", "r²SCAN single point (4 atoms, 9×9×9 k-mesh): 6 s on 4 vCPUs (Intel Xeon).", "Together these used 36 vCPU-seconds."]}}